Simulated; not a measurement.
{"subject": "Diffusion of Be along the coincidence interface of Cu(111) with Si-terminated 3C-SiC(111)", "series": ["Solutes and the host's own atoms diffusing along the coincidence interface of Cu(111) with Si-terminated 3C-SiC(111), in which the moving element changes", "Diffusion of Be along interfaces of Cu (fcc), in which the liner or cap changes"], "method": "Plane-wave PAW r²SCAN, at a cutoff of 450 eV, with no spin–orbit coupling, zero-point energy, tunnelling or entropy. The periodic cell has 163 sites and one defect, 9.1 Å from its images. Its size is fixed, as are the atoms at its second interface, 14.4 Å away through the Cu and 10.3 Å on the other side. The perfect crystal's cell has 108 sites, and meshes that are about as dense. A learned potential proposed the defect's forms and the hops between them, some of several atoms at once, from 4.5 Å into the Cu, where heights are negative, to 1.0 Å beyond the interface. The guest wasn't tried on the sites of the SiC or inside that, where it may lie lower. An optimiser of ours then relaxed on r²SCAN's forces the forms that might be lowest, and the forms and saddles of the lowest routes, aiming at 0.03 eV/Å, on 6 k-points and with a Gaussian smearing of 0.25 eV. Those runs had no spin. It passed by those of the host's hops that the potential, corrected by the case's DFT results, put about 0.3 eV or more under their route's top. Hops in which atoms pass from site to site in a ring round the cell were left out. Each relaxed hop was traced from end to end, in steps that move no atom by more than about 1 Å, so a short one may have no points but its ends and its top. No frequencies were calculated. Each energy is a single point on 34 k-points, with a search for lower electronic states, extrapolated from a smearing of 0.15 eV. There the program solves a few k-points and interpolates to the rest, and the search's trials take a coarser mesh. The other methods are such single points on r²SCAN's deciding structures, on 34 k-points, scaled to their own volume of Cu: PBEsol (390 eV, lengths × 0.9964) and RPBE (390 eV, lengths × 1.0269). Lengths, charges and moments are r²SCAN's. A route is a chain of hops that carries Be on without end, at least partly along the named direction, and its migration barrier is its highest point over that defect's lowest form. A guest and its vacancy or extra atom travel together, within about half the cell's width, so routes on which they part are left out. Each activation energy counts from the lowest state in its own cell, so where the interface binds the mover it can have a higher one than the crystal and still carry more. An activation energy adds the cost of forming that defect from the lowest state of Be in the same cell, with the host's atoms taken from or given to the perfect crystal.", "known_errors": "In random cases without a gap, a second search, twice as hard and on another potential, changed the easiest direction's value by 0.03 eV on average (2% of the mean value), and by over 0.1 eV in 4 of 32, and the other direction's by 0.02 eV on average (1% of the mean value), and by over 0.1 eV in 3 of 32. In tests, mostly of metals' grain boundaries, a new search in a cell of about twice the area changed the easiest direction's value by 0.15 eV on average (8% of the mean value), and by over 0.1 eV in 7 of 12, and the other direction's by 0.13 eV on average (6% of the mean value), and by over 0.1 eV in 3 of 11. One ordered boundary or interface at 0 K isn't a real one, which is more disordered and has many routes.", "lab_check": "This sort missed its lab check, of activation energies along wires' interfaces. Differences between liners or caps were off by 0.39 eV, or 128% of their measured size. Real liners and caps are often amorphous, and ours are crystals.", "clean_interface": {"method": "r²SCAN", "surface_cells_of_wire_and_partner": [13, 9], "angle_between_their_shortest_lattice_vectors_deg": 13.9, "wire_strain_percent": 0, "partner_principal_strains_percent": [-1.4, -1.4], "wire_thickness_A": 14.4, "partner_thickness_A": 10.3, "wire_atoms_in_a_full_layer": 13, "wire_atoms_added_at_the_interface": 0, "wires_outer_layers": [{"atoms": 13, "spacing_from_the_partners_first_layer_A": 2.2}], "pairs_across_the_interface": {"Cu-C": {"shortest_A": 2.81}, "Cu-Si": {"shortest_A": 2.33, "within_2.92_A": {"pairs_per_nm2": 26.4, "mean_A": 2.55}}}, "work_of_separation_J_m2": 3.3, "work_of_parting_one_layer_within_the_wire_J_m2": 2.95, "found_by": "learned potentials' searches over translations and the number of the wire's atoms, with the lowest forms relaxed in r²SCAN. The orientation and termination were chosen, and the interface was kept sharp."}, "doubts": ["Some of these results are doubtful; see the notes after them."], "in_the_perfect_crystal": [{"defect": "Be on a site", "searched": {"PET-MAD": {"starts": 5, "forms": 1}, "r²SCAN": {"forms": 1}}, "forms": [{"form": "A", "Be": {"neighbours_A": {"Cu": [2.49, 2.49, 2.49, 2.49, 2.49, 2.49, 2.49, 2.49, 2.5, 2.5, 2.5, 2.5]}, "next_atom_beyond_those_A": 3.58, "Voronoi_volume_A3": 11.0, "from_the_nearest_Cu_site_A": 0.0, "Bader_charge_e": 1.26}, "over_the_lowest_form_eV": {"r²SCAN": 0.0}}], "lowest_form_over_the_lowest_state_of_Be_here_eV": {"r²SCAN": 0.0, "PBEsol": 0.0, "RPBE": 0.0}}, {"defect": "Be in place of Cu, with one Cu vacancy", "searched": {"PET-MAD": {"starts": 20, "forms": 4, "paths": 6}, "r²SCAN": {"forms": 4, "paths": 2}}, "forms": [{"form": "A", "Be": {"neighbours_A": {"Cu": [2.48, 2.48, 2.48, 2.48, 2.48, 2.48, 2.49, 2.49, 2.51, 2.51, 2.51, 2.51]}, "next_atom_beyond_those_A": 3.57, "Voronoi_volume_A3": 10.9, "from_the_nearest_Cu_site_A": 0.02, "Bader_charge_e": 1.27}, "emptiest_Cu_site_before_it_was_emptied": {"neighbours_A": {"Cu": [2.53, 2.53, 2.53, 2.53, 2.53, 2.53, 2.53, 2.53, 2.53, 2.53, 2.53, 2.53]}, "next_atom_beyond_those_A": 3.58, "Voronoi_volume_A3": 11.4}, "nearest_atom_to_that_site_now_A": 2.49, "Be_to_that_A": 3.55, "over_the_lowest_form_eV": {"r²SCAN": 0.0}}, {"form": "B", "Be": {"neighbours_A": {"Cu": [2.49, 2.49, 2.49, 2.49, 2.49, 2.49, 2.5, 2.5, 2.5, 2.5, 2.5, 2.52]}, "next_atom_beyond_those_A": 3.57, "Voronoi_volume_A3": 11.0, "from_the_nearest_Cu_site_A": 0.01}, "emptiest_Cu_site_before_it_was_emptied": {"neighbours_A": {"Cu": [2.53, 2.53, 2.53, 2.53, 2.53, 2.53, 2.53, 2.53, 2.53, 2.53, 2.53, 2.53]}, "next_atom_beyond_those_A": 3.58, "Voronoi_volume_A3": 11.4}, "nearest_atom_to_that_site_now_A": 2.49, "Be_to_that_A": 5.06, "over_the_lowest_form_eV": {"r²SCAN": 0.02}}, {"form": "C", "Be": {"neighbours_A": {"Cu": [2.45, 2.46, 2.46, 2.46, 2.46, 2.48, 2.48, 2.49, 2.49, 2.49, 2.49]}, "next_atom_beyond_those_A": 3.54, "Voronoi_volume_A3": 11.4, "from_the_nearest_Cu_site_A": 0.06}, "emptiest_Cu_site_before_it_was_emptied": {"neighbours_A": {"Cu": [2.53, 2.53, 2.53, 2.53, 2.53, 2.53, 2.53, 2.53, 2.53, 2.53, 2.53, 2.53]}, "next_atom_beyond_those_A": 3.58, "Voronoi_volume_A3": 11.4}, "nearest_atom_to_that_site_now_A": 2.45, "Be_to_that_A": 2.59, "over_the_lowest_form_eV": {"r²SCAN": 0.04}}], "lowest_form_over_the_lowest_state_of_Be_here_eV": {"r²SCAN": 1.15, "PBEsol": 1.24, "RPBE": 0.99}, "main_hops": [{"hop": 1, "between_forms": ["C", "C"], "atoms_that_move_A": [["Be", 2.64]], "Be_at_the_top": {"neighbours_A": {"Cu": [2.23, 2.23, 2.23, 2.23, 2.72, 2.72, 2.72, 2.72]}, "next_atom_beyond_those_A": 3.32, "Voronoi_volume_A3": 13.6, "Bader_charge_e": 1.48}, "top_over_its_two_ends_eV": {"r²SCAN": [0.61, 0.61]}, "top_over_the_lowest_form_eV": {"r²SCAN": 0.65}}, {"hop": 2, "between_forms": ["C", "C"], "atoms_that_move_A": [["Cu", 2.38]], "Cu_at_the_top": {"neighbours_A": {"Be": [2.24], "Cu": [2.31, 2.35, 2.42, 2.6, 2.61, 2.83, 2.83]}, "next_atom_beyond_those_A": 3.14, "Voronoi_volume_A3": 14.2, "Bader_charge_e": -0.2}, "top_over_its_two_ends_eV": {"r²SCAN": [0.61, 0.61]}, "top_over_the_lowest_form_eV": {"r²SCAN": 0.65}}], "lowest_route_in_any_direction": {"hops_in_a_repeat": 4, "repeat_A": 2.53, "highest_hop": 2, "migration_barrier_eV": {"r²SCAN": 0.65, "PBEsol": 0.65, "RPBE": 0.58}}}, {"defect": "Be as an interstitial, or on a site beside an interstitial Cu atom", "searched": {"PET-MAD": {"starts": 46, "forms": 3, "paths": 26}, "r²SCAN": {"forms": 2, "paths": 1}}, "forms": [{"form": "A", "Be": {"neighbours_A": {"Cu": [2.01, 2.01, 2.02, 2.02, 2.02, 2.03]}, "next_atom_beyond_those_A": 3.02, "Voronoi_volume_A3": 8.2, "from_the_nearest_Cu_site_A": 1.74, "Bader_charge_e": 1.42}, "over_the_lowest_form_eV": {"r²SCAN": 0.0}}, {"form": "B", "Be": {"neighbours_A": {"Cu": [1.99, 1.99, 2.0, 2.05, 2.06, 2.07]}, "next_atom_beyond_those_A": 2.79, "Voronoi_volume_A3": 8.2, "from_the_nearest_Cu_site_A": 1.64, "Bader_charge_e": 1.43}, "over_the_lowest_form_eV": {"r²SCAN": 0.0}}], "lowest_form_over_the_lowest_state_of_Be_here_eV": {"r²SCAN": 2.03, "PBEsol": 2.07, "RPBE": 1.68}, "main_hops": [{"hop": 1, "between_forms": ["B", "B"], "atoms_that_move_A": [["Be", 2.3]], "Be_at_the_top": {"neighbours_A": {"Cu": [1.89, 1.89, 2.2, 2.2, 2.2, 2.21]}, "next_atom_beyond_those_A": 2.77, "Voronoi_volume_A3": 8.8, "Bader_charge_e": 1.43}, "top_over_its_two_ends_eV": {"r²SCAN": [0.57, 0.57]}, "top_over_the_lowest_form_eV": {"r²SCAN": 0.57}}], "lowest_route_in_any_direction": {"hops_in_a_repeat": 1, "repeat_A": 2.53, "highest_hop": 1, "migration_barrier_eV": {"r²SCAN": 0.57, "PBEsol": 0.58, "RPBE": 0.51}}}], "at_the_interface": [{"defect": "Be on a site", "searched": {"PET-MAD": {"starts": 26, "forms": 10}, "r²SCAN": {"forms": 9}}, "forms": [{"form": "A", "Be": {"height_A": -3.25, "neighbours_A": {"Cu": [2.44, 2.45, 2.46, 2.47, 2.48, 2.48, 2.48, 2.5, 2.51, 2.51, 2.54, 2.57]}, "next_atom_beyond_those_A": 3.52, "Voronoi_volume_A3": 10.9, "from_the_nearest_Cu_site_A": 0.02}, "over_the_lowest_form_eV": {"r²SCAN": 0.0}}, {"form": "B", "Be": {"height_A": -3.17, "neighbours_A": {"Cu": [2.49, 2.49, 2.5, 2.5, 2.5, 2.5, 2.5, 2.5, 2.5, 2.5, 2.51, 2.51]}, "next_atom_beyond_those_A": 3.58, "Voronoi_volume_A3": 11.0, "from_the_nearest_Cu_site_A": 0.01, "Bader_charge_e": 1.24}, "over_the_lowest_form_eV": {"r²SCAN": 0.02}}, {"form": "C", "Be": {"height_A": -3.19, "neighbours_A": {"Cu": [2.47, 2.47, 2.47, 2.47, 2.49, 2.49, 2.5, 2.5, 2.5, 2.54, 2.57, 2.62]}, "next_atom_beyond_those_A": 3.48, "Voronoi_volume_A3": 11.1, "from_the_nearest_Cu_site_A": 0.03, "Bader_charge_e": 1.24}, "over_the_lowest_form_eV": {"r²SCAN": 0.05}}], "lowest_form_over_the_lowest_state_of_Be_here_eV": {"r²SCAN": 0.0, "PBEsol": 0.0, "RPBE": 0.0}}, {"defect": "Be in place of Cu, with one Cu vacancy", "searched": {"PET-MAD": {"starts": 240, "forms": 208, "paths": 409}, "r²SCAN": {"forms": 32, "paths": 10, "further_tops_looked_at": 21}}, "forms": [{"form": "A", "Be": {"height_A": -3.25, "neighbours_A": {"Cu": [2.4, 2.42, 2.43, 2.44, 2.45, 2.45, 2.49, 2.49, 2.51, 2.52, 2.54]}, "next_atom_beyond_those_A": 3.48, "Voronoi_volume_A3": 11.3, "from_the_nearest_Cu_site_A": 0.07}, "emptiest_Cu_site_before_it_was_emptied": {"height_A": -1.07, "neighbours_A": {"Cu": [2.47, 2.51, 2.51, 2.54, 2.55, 2.56, 2.57, 2.57, 2.58], "Si": [2.6, 2.74]}, "next_atom_beyond_those_A": 3.11, "Voronoi_volume_A3": 12.4}, "nearest_atom_to_that_site_now_A": 2.35, "Be_to_that_A": 2.63, "over_the_lowest_form_eV": {"r²SCAN": 0.0}}, {"form": "B", "Be": {"height_A": -3.24, "neighbours_A": {"Cu": [2.44, 2.45, 2.46, 2.47, 2.48, 2.49, 2.49, 2.49, 2.5, 2.51, 2.56, 2.57]}, "next_atom_beyond_those_A": 3.52, "Voronoi_volume_A3": 10.9, "from_the_nearest_Cu_site_A": 0.04}, "emptiest_Cu_site_before_it_was_emptied": {"height_A": -1.07, "neighbours_A": {"Cu": [2.47, 2.51, 2.51, 2.54, 2.55, 2.56, 2.57, 2.57, 2.58], "Si": [2.6, 2.74]}, "next_atom_beyond_those_A": 3.11, "Voronoi_volume_A3": 12.4}, "nearest_atom_to_that_site_now_A": 2.43, "Be_to_that_A": 4.49, "over_the_lowest_form_eV": {"r²SCAN": 0.02}}, {"form": "C", "Be": {"height_A": -1.22, "neighbours_A": {"Cu": [2.36, 2.37, 2.39, 2.41, 2.43, 2.51, 2.52, 2.56], "Si": [2.67, 2.89]}, "next_atom_beyond_those_A": 3.25, "Voronoi_volume_A3": 12.5, "from_the_nearest_Cu_site_A": 0.16}, "emptiest_Cu_site_before_it_was_emptied": {"height_A": -1.07, "neighbours_A": {"Cu": [2.47, 2.51, 2.51, 2.54, 2.55, 2.56, 2.57, 2.57, 2.58], "Si": [2.6, 2.74]}, "next_atom_beyond_those_A": 3.11, "Voronoi_volume_A3": 12.4}, "nearest_atom_to_that_site_now_A": 2.37, "Be_to_that_A": 2.51, "over_the_lowest_form_eV": {"r²SCAN": 0.05}}, {"form": "D", "Be": {"height_A": -1.19, "neighbours_A": {"Cu": [2.39, 2.39, 2.4, 2.43, 2.46, 2.46, 2.47, 2.52], "Si": [2.69, 2.85]}, "next_atom_beyond_those_A": 2.99, "Voronoi_volume_A3": 12.5, "from_the_nearest_Cu_site_A": 0.22}, "emptiest_Cu_site_before_it_was_emptied": {"height_A": -1.07, "neighbours_A": {"Cu": [2.47, 2.51, 2.51, 2.54, 2.55, 2.56, 2.57, 2.57, 2.58], "Si": [2.6, 2.74]}, "next_atom_beyond_those_A": 3.11, "Voronoi_volume_A3": 12.4}, "nearest_atom_to_that_site_now_A": 2.34, "Be_to_that_A": 2.67, "over_the_lowest_form_eV": {"r²SCAN": 0.11}}, {"form": "E", "Be": {"height_A": -1.25, "neighbours_A": {"Cu": [2.36, 2.38, 2.41, 2.43, 2.43, 2.43, 2.49, 2.5], "Si": [2.77, 2.86]}, "next_atom_beyond_those_A": 3.25, "Voronoi_volume_A3": 12.5, "from_the_nearest_Cu_site_A": 0.18}, "emptiest_Cu_site_before_it_was_emptied": {"height_A": -1.0, "neighbours_A": {"Cu": [2.47, 2.52, 2.52, 2.54, 2.56, 2.58, 2.6, 2.62, 2.62], "Si": [2.57, 2.69, 3.07], "C": [2.81]}, "next_atom_beyond_those_A": 3.63, "Voronoi_volume_A3": 12.4}, "nearest_atom_to_that_site_now_A": 2.34, "Be_to_that_A": 2.57, "over_the_lowest_form_eV": {"r²SCAN": 0.12}}, {"form": "F", "Be": {"height_A": -1.14, "neighbours_A": {"Cu": [2.41, 2.43, 2.43, 2.46, 2.49, 2.5, 2.5, 2.53], "Si": [2.54]}, "next_atom_beyond_those_A": 2.84, "Voronoi_volume_A3": 12.5, "from_the_nearest_Cu_site_A": 0.32}, "emptiest_Cu_site_before_it_was_emptied": {"height_A": -1.16, "neighbours_A": {"Si": [2.39], "Cu": [2.47, 2.49, 2.52, 2.52, 2.53, 2.54, 2.54, 2.55, 2.57]}, "next_atom_beyond_those_A": 3.22, "Voronoi_volume_A3": 12.3}, "nearest_atom_to_that_site_now_A": 2.19, "Be_to_that_A": 2.19, "over_the_lowest_form_eV": {"r²SCAN": 0.27}}], "lowest_form_over_the_lowest_state_of_Be_here_eV": {"r²SCAN": 0.97, "PBEsol": 1.09, "RPBE": 0.88}, "main_hops": [{"hop": 1, "between_forms": ["E", "D"], "atoms_that_move_A": [["Be", 2.66]], "Be_at_the_top": {"height_A": -1.17, "neighbours_A": {"Cu": [2.15, 2.21, 2.26]}, "next_atom_beyond_those_A": 2.58, "Voronoi_volume_A3": 14.8, "Bader_charge_e": 1.5}, "top_over_its_two_ends_eV": {"r²SCAN": [0.42, 0.43]}, "top_over_the_lowest_form_eV": {"r²SCAN": 0.53}}, {"hop": 2, "between_forms": ["one that isn't listed", "one that isn't listed"], "atoms_that_move_A": [["Cu", 2.23]], "Cu_at_the_top": {"height_A": -1.04, "neighbours_A": {"Be": [2.33], "Cu": [2.35, 2.38], "Si": [2.38]}, "next_atom_beyond_those_A": 2.77, "Voronoi_volume_A3": 15.2, "Bader_charge_e": -0.18}, "top_over_the_lowest_form_eV": {"r²SCAN": 0.64}}, {"hop": 3, "between_forms": ["F", "D"], "atoms_that_move_A": [["Cu", 2.21]], "Cu_at_the_top": {"height_A": -1.04, "neighbours_A": {"Be": [2.25], "Cu": [2.35, 2.42], "Si": [2.35]}, "next_atom_beyond_those_A": 2.79, "Voronoi_volume_A3": 15.3, "Bader_charge_e": -0.35}, "top_over_its_two_ends_eV": {"r²SCAN": [0.39, 0.56]}, "top_over_the_lowest_form_eV": {"r²SCAN": 0.66}}], "lowest_route_along_[-101]": {"hops_in_a_repeat": 16, "repeat_A": {"[-101]": 8.85, "[1-21]": 2.19}, "highest_hop": 3, "migration_barrier_eV": {"r²SCAN": 0.66, "PBEsol": 0.69, "RPBE": 0.52}}, "lowest_route_along_[1-21]": {"hops_in_a_repeat": 16, "repeat_A": {"[-101]": 8.85, "[1-21]": 2.19}, "highest_hop": 3, "migration_barrier_eV": {"r²SCAN": 0.66, "PBEsol": 0.69, "RPBE": 0.52}}}, {"defect": "Be as an interstitial, or on a site beside an interstitial Cu atom", "searched": {"PET-MAD": {"starts": 222, "forms": 52, "paths": 721}, "r²SCAN": {"forms": 12, "paths": 8, "further_tops_looked_at": 20}}, "forms": [{"form": "A", "Be": {"height_A": 0.05, "neighbours_A": {"C": [1.72], "Cu": [2.03, 2.08, 2.09], "Si": [2.13, 2.15, 2.16]}, "next_atom_beyond_those_A": 3.05, "Voronoi_volume_A3": 8.8, "from_the_nearest_Cu_site_A": 1.61, "Bader_charge_e": 1.53}, "over_the_lowest_form_eV": {"r²SCAN": 0.0}}, {"form": "B", "Be": {"height_A": -1.8, "neighbours_A": {"Cu": [2.02, 2.1, 2.1, 2.15, 2.22, 2.47, 2.51, 2.53, 2.67]}, "next_atom_beyond_those_A": 3.08, "Voronoi_volume_A3": 9.4, "from_the_nearest_Cu_site_A": 0.9, "Bader_charge_e": 1.42}, "Cu_atom_farthest_off_a_site": {"height_A": -0.32, "neighbours_A": {"Be": [2.02], "C": [2.12], "Si": [2.24, 2.41, 2.41], "Cu": [2.32, 2.33, 2.62, 2.64]}, "next_atom_beyond_those_A": 2.91, "Voronoi_volume_A3": 10.5, "from_the_nearest_Cu_site_A": 1.12}, "Be_to_that_A": 2.02, "host_atoms_well_off_their_sites": 1, "over_the_lowest_form_eV": {"r²SCAN": 0.85}}, {"form": "C", "Be": {"height_A": -1.67, "neighbours_A": {"Cu": [2.01, 2.09, 2.18, 2.25, 2.29, 2.31, 2.41, 2.48]}, "next_atom_beyond_those_A": 3.11, "Voronoi_volume_A3": 9.8, "from_the_nearest_Cu_site_A": 0.6, "Bader_charge_e": 1.47}, "Cu_atom_farthest_off_a_site": {"height_A": -0.31, "neighbours_A": {"Be": [2.01], "C": [2.14], "Si": [2.24, 2.29, 2.59], "Cu": [2.27, 2.27, 2.54, 2.64]}, "next_atom_beyond_those_A": 3.18, "Voronoi_volume_A3": 10.4, "from_the_nearest_Cu_site_A": 1.63}, "Be_to_that_A": 2.01, "host_atoms_well_off_their_sites": 2, "over_the_lowest_form_eV": {"r²SCAN": 1.35}}], "lowest_form_over_the_lowest_state_of_Be_here_eV": {"r²SCAN": 0.46, "PBEsol": 0.51, "RPBE": 0.2}, "main_hops": [{"hop": 1, "between_forms": ["C", "one that isn't listed"], "atoms_that_move_A": [["Cu", 1.3], ["Be", 1.04], ["Cu", 1.01]], "Be_at_the_top": {"height_A": -1.88, "neighbours_A": {"Cu": [1.99, 2.02, 2.13, 2.14, 2.2, 2.25, 2.36, 2.55]}, "next_atom_beyond_those_A": 3.13, "Voronoi_volume_A3": 9.0, "Bader_charge_e": 1.45}, "top_over_the_lowest_form_eV": {"r²SCAN": 1.43}}, {"hop": 2, "between_forms": ["C", "B"], "atoms_that_move_A": [["Be", 1.99], ["Cu", 1.68], ["Cu", 1.48], ["Cu", 0.96], ["Cu", 0.87]], "Be_at_the_top": {"height_A": -1.83, "neighbours_A": {"Cu": [2.0, 2.02, 2.03, 2.16, 2.23, 2.3, 2.41, 2.6]}, "next_atom_beyond_those_A": 3.16, "Voronoi_volume_A3": 9.0, "Bader_charge_e": 1.43}, "top_over_its_two_ends_eV": {"r²SCAN": [0.16, 0.66]}, "top_over_the_lowest_form_eV": {"r²SCAN": 1.51}}], "lowest_route_along_[-101]": {"hops_in_a_repeat": 9, "repeat_A": {"[-101]": 8.85, "[1-21]": 2.19}, "highest_hop": 2, "migration_barrier_eV": {"r²SCAN": 1.51, "PBEsol": 1.5, "RPBE": 1.33}}, "lowest_route_along_[1-21]": {"hops_in_a_repeat": 9, "repeat_A": {"[-101]": 8.85, "[1-21]": 2.19}, "highest_hop": 2, "migration_barrier_eV": {"r²SCAN": 1.51, "PBEsol": 1.5, "RPBE": 1.33}}}], "result": {"in the perfect crystal": {"carried_in_r²SCAN_by": "Be in place of Cu, with one Cu vacancy", "activation_energy_eV": {"r²SCAN": 1.79, "PBEsol": 1.89, "RPBE": 1.58}}, "along [-101]": {"carried_in_r²SCAN_by": "Be in place of Cu, with one Cu vacancy", "activation_energy_eV": {"r²SCAN": 1.63, "PBEsol": 1.77, "RPBE": 1.4}}, "along [1-21]": {"carried_in_r²SCAN_by": "Be in place of Cu, with one Cu vacancy", "activation_energy_eV": {"r²SCAN": 1.63, "PBEsol": 1.77, "RPBE": 1.4}}, "segregation_energy_eV_negative_if_bound": {"r²SCAN": 0.02, "PBEsol": 0.03, "RPBE": 0.04}, "easiest_top_over_the_lowest_state_in_the_perfect_crystal_eV": {"r²SCAN": 1.66, "PBEsol": 1.8, "RPBE": 1.44}, "easiest_direction_less_the_perfect_crystal_eV": {"r²SCAN": -0.16, "PBEsol": -0.12, "RPBE": -0.17}, "agreement": "The methods agree on the sign. In r²SCAN, PBEsol and RPBE the activation energy is lower along the interface. They span 0.05 eV, or 29% of the largest.", "with_the_segregation_energy_counted": {"about": "That difference plus the segregation energy is the change in the activation energy of the flux of Be, while it's dilute and in equilibrium with the perfect crystal. A strongly bound one soon fills its sites, and then gains less.", "easiest_direction_less_the_perfect_crystal_eV": {"r²SCAN": -0.14, "PBEsol": -0.09, "RPBE": -0.13}, "agreement": "The methods agree on the sign. In r²SCAN, PBEsol and RPBE that flux has a lower activation energy along the interface. They span 0.05 eV, or 36% of the largest."}, "log10_rates": {"about": "The common logarithm of (kT/h) exp(−E/kT), per second, with that activation energy as E. The prefactor is assumed, and entropies and correlation are left out, so it may be off by a few powers of ten.", "at_100_C": {"easiest direction": {"r²SCAN": -9.1, "PBEsol": -11.0, "RPBE": -6.0, "spread": 5.0}, "perfect crystal": {"r²SCAN": -11.3, "PBEsol": -12.6, "RPBE": -8.4, "spread": 4.2}}, "at_400_C": {"easiest direction": {"r²SCAN": 0.9, "PBEsol": -0.1, "RPBE": 2.7, "spread": 2.8}, "perfect crystal": {"r²SCAN": -0.3, "PBEsol": -1.0, "RPBE": 1.3, "spread": 2.3}}}}, "structures": {"of": "Be in place of Cu, with one Cu vacancy, at the interface, relaxed in r²SCAN", "cell_A": [[8.8487, 2.1895, 0.0], [-6.3205, 6.5684, 0.0], [0.0, 0.0, 24.6907]], "interface_at_z_A": 12.35, "symbols": "Si Si Si Si Si Si Si Si Si C C C C C C C C C Cu Cu Cu Cu Cu Cu Cu Cu Cu Cu Cu Cu Cu Si Si Si Si Si Si Si Si Si C C C C C C C C C Si Si Si Si Si Si Si Si Si C C C C C C C C C Si Si Si Si Si Si Si Si Si C C C C C C C C C Cu Cu Cu Cu Cu Cu Cu Cu Cu Cu Cu Cu Cu Cu Cu Cu Cu Cu Cu Cu Cu Cu Cu Cu Cu Cu Cu Cu Cu Cu Cu Cu Cu Cu Cu Cu Cu Cu Cu Cu Cu Cu Cu Cu Cu Cu Cu Cu Cu Cu Cu Cu Cu Cu Cu Cu Cu Cu Cu Cu Cu Cu Cu Cu Cu Cu Cu Cu Cu Cu Cu Cu Cu Cu Cu Cu Be", "lowest_form_A": [[-2.1, 2.19, 21.06], [-6.31, 6.56, 21.04], [0.85, 2.91, 21.06], [-4.21, 4.38, 21.06], [-3.35, 7.3, 21.06], [3.8, 3.65, 21.06], [-1.25, 5.11, 21.08], [5.92, 1.46, 21.06], [1.69, 5.83, 21.06], [-0.83, 3.4, 21.69], [1.28, 1.2, 21.67], [2.11, 4.13, 21.62], [-2.94, 5.59, 21.69], [4.23, 1.94, 21.62], [5.06, 4.87, 21.62], [0.01, 6.33, 21.69], [7.19, 2.69, 21.67], [2.94, 7.06, 21.67], [5.03, 4.46, 23.58], [3.69, 6.58, 23.55], [-6.31, 6.56, 23.5], [-1.25, 2.24, 23.5], [-2.57, 4.43, 23.49], [-3.74, 6.54, 23.5], [1.32, 2.08, 23.55], [-0.01, 4.31, 23.49], [-1.18, 6.58, 23.49], [3.9, 2.17, 23.58], [2.48, 4.3, 23.58], [1.23, 6.54, 23.5], [6.4, 2.28, 23.55], [2.94, 0.73, 13.46], [-1.3, 5.12, 13.41], [-0.42, 8.01, 13.44], [0.85, 2.9, 13.4], [1.71, 5.84, 13.44], [-6.31, 6.56, 13.45], [3.81, 3.64, 13.46], [-4.19, 4.38, 13.46], [6.75, 4.36, 13.42], [4.22, 1.94, 14.1], [0.01, 6.3, 14.08], [7.17, 2.66, 14.09], [2.11, 4.13, 14.08], [2.97, 7.05, 14.11], [1.26, 1.22, 14.11], [5.07, 4.86, 14.11], [-2.95, 5.6, 14.13], [-0.84, 3.42, 14.05], [-2.95, 5.59, 16.01], [-0.84, 3.4, 15.97], [0.01, 6.31, 15.99], [1.27, 1.21, 16.0], [2.11, 4.13, 15.99], [2.96, 7.05, 16.0], [4.22, 1.94, 16.01], [5.07, 4.86, 16.01], [7.17, 2.67, 15.99], [-1.67, 6.81, 16.63], [0.43, 4.61, 16.62], [1.27, 7.53, 16.61], [2.53, 2.43, 16.62], [3.38, 5.34, 16.62], [-4.63, 6.08, 16.63], [5.49, 3.16, 16.63], [-2.52, 3.89, 16.63], [-0.42, 1.7, 16.61], [-2.52, 3.89, 18.53], [-0.42, 1.7, 18.51], [0.43, 4.61, 18.52], [-4.63, 6.08, 18.52], [2.54, 2.43, 18.52], [3.38, 5.35, 18.52], [-1.67, 6.81, 18.53], [5.49, 3.16, 18.53], [1.27, 7.54, 18.51], [-1.25, 5.1, 19.16], [0.85, 2.91, 19.15], [1.69, 5.84, 19.15], [-3.36, 7.29, 19.15], [3.8, 3.64, 19.14], [-4.21, 4.38, 19.15], [-0.41, 8.02, 19.15], [-2.09, 2.19, 19.15], [-6.32, 6.56, 19.14], [6.32, 3.67, 0.92], [5.05, 5.87, 0.91], [-5.04, 5.86, 0.91], [-0.0, 1.46, 0.91], [-1.27, 3.65, 0.88], [-2.5, 5.86, 0.89], [2.56, 1.46, 0.92], [1.26, 3.62, 0.91], [0.02, 5.82, 0.89], [5.1, 1.46, 0.91], [3.81, 3.65, 0.92], [2.53, 5.82, 0.92], [1.29, 8.02, 0.91], [7.61, 2.92, 2.98], [-2.51, 2.93, 2.98], [-3.77, 5.12, 2.98], [1.29, 0.74, 2.98], [0.01, 2.92, 2.98], [-1.24, 5.11, 2.97], [-2.49, 7.3, 2.98], [2.55, 2.92, 2.99], [1.28, 5.1, 2.98], [0.03, 7.29, 2.98], [5.08, 2.92, 2.98], [3.81, 5.12, 2.99], [2.55, 7.3, 2.98], [-2.5, 4.39, 5.06], [-3.75, 6.58, 5.04], [1.29, 2.2, 5.05], [0.02, 4.38, 5.07], [-1.23, 6.57, 5.06], [3.83, 2.2, 5.04], [2.55, 4.38, 5.06], [1.29, 6.56, 5.06], [6.35, 2.19, 5.04], [5.08, 4.39, 5.04], [3.82, 6.57, 5.05], [-6.29, 6.58, 5.04], [-1.24, 2.2, 5.05], [-1.22, 3.65, 7.16], [-2.48, 5.84, 7.14], [2.58, 1.47, 7.09], [1.28, 3.64, 7.15], [0.04, 5.84, 7.15], [5.1, 1.48, 7.11], [3.83, 3.66, 7.12], [2.56, 5.83, 7.12], [1.3, 8.04, 7.09], [6.34, 3.67, 7.1], [5.08, 5.85, 7.12], [-5.02, 5.85, 7.09], [0.03, 1.48, 7.09], [-1.18, 5.06, 9.26], [-2.45, 7.32, 9.18], [2.57, 2.93, 9.18], [1.27, 5.03, 9.24], [0.06, 7.3, 9.17], [5.1, 2.95, 9.18], [3.82, 5.12, 9.2], [2.57, 7.31, 9.13], [7.63, 2.97, 9.12], [-2.49, 2.96, 9.18], [-3.75, 5.15, 9.17], [1.3, 0.79, 9.11], [1.2, 2.36, 11.12], [-1.2, 6.56, 11.3], [3.81, 2.25, 11.34], [2.58, 4.43, 11.37], [1.35, 6.56, 11.19], [6.36, 2.17, 11.22], [5.13, 4.42, 11.36], [3.88, 6.64, 11.22], [-6.27, 6.63, 11.13], [-1.24, 2.24, 11.17], [-2.47, 4.46, 11.3], [-3.76, 6.69, 11.19], [0.03, 2.89, 9.1]], "top_of_the_easiest_route_A": [[-2.1, 2.19, 21.06], [-6.31, 6.56, 21.04], [0.85, 2.91, 21.06], [-4.21, 4.38, 21.06], [-3.35, 7.3, 21.06], [3.8, 3.65, 21.06], [-1.25, 5.11, 21.08], [5.92, 1.46, 21.06], [1.69, 5.83, 21.06], [-0.83, 3.4, 21.69], [1.28, 1.2, 21.67], [2.11, 4.13, 21.62], [-2.94, 5.59, 21.69], [4.23, 1.94, 21.62], [5.06, 4.87, 21.62], [0.01, 6.33, 21.69], [7.19, 2.69, 21.67], [2.94, 7.06, 21.67], [5.03, 4.46, 23.58], [3.69, 6.58, 23.55], [-6.31, 6.56, 23.5], [-1.25, 2.24, 23.5], [-2.57, 4.43, 23.49], [-3.74, 6.54, 23.5], [1.32, 2.08, 23.55], [-0.01, 4.31, 23.49], [-1.18, 6.58, 23.49], [3.9, 2.17, 23.58], [2.48, 4.3, 23.58], [1.23, 6.54, 23.5], [6.4, 2.28, 23.55], [3.02, 0.75, 13.44], [-1.25, 5.08, 13.41], [-0.39, 8.04, 13.44], [0.87, 2.94, 13.45], [1.72, 5.84, 13.44], [-6.29, 6.58, 13.43], [3.83, 3.65, 13.48], [-4.16, 4.37, 13.45], [6.77, 4.38, 13.46], [4.26, 1.96, 14.13], [0.01, 6.32, 14.06], [7.2, 2.67, 14.11], [2.14, 4.15, 14.12], [2.99, 7.06, 14.09], [1.31, 1.22, 14.07], [5.09, 4.86, 14.13], [-2.92, 5.6, 14.1], [-0.81, 3.4, 14.12], [-2.92, 5.6, 16.0], [-0.82, 3.4, 16.01], [0.02, 6.32, 15.98], [1.3, 1.22, 15.98], [2.13, 4.14, 16.01], [2.98, 7.05, 15.99], [4.24, 1.95, 16.01], [5.08, 4.86, 16.02], [7.19, 2.68, 16.0], [-1.66, 6.81, 16.63], [0.44, 4.62, 16.63], [1.29, 7.54, 16.61], [2.55, 2.43, 16.63], [3.4, 5.36, 16.63], [-4.61, 6.08, 16.62], [5.51, 3.16, 16.64], [-2.5, 3.9, 16.64], [-0.39, 1.7, 16.62], [-2.51, 3.89, 18.54], [-0.4, 1.7, 18.52], [0.44, 4.62, 18.53], [-4.62, 6.08, 18.52], [2.55, 2.43, 18.53], [3.39, 5.35, 18.53], [-1.66, 6.81, 18.53], [5.5, 3.16, 18.53], [1.28, 7.54, 18.51], [-1.25, 5.11, 19.17], [0.86, 2.91, 19.15], [1.7, 5.84, 19.15], [-3.35, 7.29, 19.15], [3.81, 3.65, 19.14], [-4.2, 4.38, 19.15], [-0.4, 8.03, 19.15], [-2.08, 2.19, 19.15], [-6.3, 6.56, 19.14], [6.29, 3.65, 0.92], [5.02, 5.86, 0.91], [-5.07, 5.84, 0.91], [-0.03, 1.44, 0.9], [-1.31, 3.64, 0.88], [-2.53, 5.84, 0.88], [2.53, 1.45, 0.91], [1.23, 3.61, 0.9], [-0.01, 5.81, 0.88], [5.07, 1.45, 0.91], [3.78, 3.64, 0.92], [2.5, 5.81, 0.91], [1.26, 8.01, 0.91], [7.55, 2.9, 2.97], [-2.57, 2.91, 2.98], [-3.83, 5.1, 2.98], [1.23, 0.71, 2.98], [-0.05, 2.9, 2.96], [-1.31, 5.09, 2.96], [-2.56, 7.28, 2.97], [2.49, 2.9, 2.98], [1.22, 5.08, 2.97], [-0.03, 7.27, 2.96], [5.02, 2.9, 2.98], [3.75, 5.1, 2.98], [2.49, 7.28, 2.98], [-2.59, 4.36, 5.06], [-3.84, 6.54, 5.04], [1.2, 2.17, 5.03], [-0.07, 4.35, 5.04], [-1.32, 6.53, 5.04], [3.74, 2.17, 5.03], [2.46, 4.35, 5.03], [1.2, 6.53, 5.03], [6.27, 2.16, 5.02], [4.99, 4.36, 5.04], [3.73, 6.54, 5.05], [-6.37, 6.54, 5.04], [-1.33, 2.17, 5.04], [-1.35, 3.62, 7.14], [-2.61, 5.81, 7.14], [2.44, 1.44, 7.07], [1.17, 3.61, 7.11], [-0.09, 5.78, 7.11], [4.99, 1.44, 7.06], [3.7, 3.62, 7.1], [2.44, 5.78, 7.1], [1.19, 7.98, 7.07], [6.23, 3.62, 7.08], [4.97, 5.81, 7.14], [-5.12, 5.8, 7.12], [-0.08, 1.42, 7.09], [-0.12, 2.86, 9.18], [-1.4, 5.11, 9.29], [-2.61, 7.35, 9.08], [2.42, 2.89, 9.19], [1.15, 5.03, 9.18], [-0.09, 7.22, 9.12], [4.96, 2.89, 9.14], [3.68, 5.07, 9.2], [2.44, 7.23, 9.13], [7.47, 2.84, 9.11], [-2.65, 2.88, 9.18], [-3.87, 5.12, 9.26], [1.18, 0.69, 9.16], [1.14, 2.09, 11.23], [-0.17, 4.31, 11.29], [-2.66, 6.58, 11.3], [2.38, 4.26, 11.41], [1.2, 6.47, 11.19], [6.0, 1.92, 11.15], [4.87, 4.2, 11.32], [3.74, 6.52, 11.25], [-6.46, 6.48, 11.12], [-1.46, 2.0, 11.18], [-2.64, 4.17, 11.35], [3.62, 2.25, 11.12]]}, "notes_on_the_results": {"doubts": ["For Be as an interstitial, or on a site beside an interstitial Cu atom, at the interface: at its highest point in either direction the two sides have sheared by 0.4 Å, which one defect couldn't do to a wide interface, so that barrier may depend on the cell's width.", "For Be as an interstitial, or on a site beside an interstitial Cu atom, at the interface: its highest hop along [-101] moves 5 atoms at once, by 7.0 Å in all, in a cell only 9.1 Å wide, so its barrier may depend on that width.", "For Be as an interstitial, or on a site beside an interstitial Cu atom, at the interface: its highest hop along [1-21] moves 5 atoms at once, by 7.0 Å in all, in a cell only 9.1 Å wide, so its barrier may depend on that width."]}, "run_times": ["search for forms and paths on the learned potential PET-MAD, 28 runs (107 to 164 atoms): 2 to 859 s each on 8 vCPUs (AMD EPYC, Intel Xeon).", "search for forms and paths on the learned potential PET-MAD, 2 runs (162 to 164 atoms): 2,763 to 8,392 s each on 16 vCPUs (AMD EPYC).", "force constants on the learned potential PET-MAD, from which DFT's optimiser starts, 24 runs (162 to 164 atoms): 53 to 349 s each on 8 vCPUs (AMD EPYC, Intel Xeon).", "r²SCAN relaxations of forms, paths and saddles in the DFT code, 31 runs (162 to 164 atoms): 9 to 152 s each on one H100.", "r²SCAN single point, with a search for lower electronic states, in the DFT code, 26 runs (107 to 164 atoms): 33 to 56 s each on one H100.", "PBEsol stresses of the perfect crystal, for its lattice, in the DFT code (1 atoms): 4 s on 16 vCPUs (AMD EPYC).", "PBEsol single point, with a search for lower electronic states, in the DFT code, 8 runs (162 to 164 atoms): 24 to 29 s each on one H100.", "RPBE stresses of the perfect crystal, for its lattice, in the DFT code (1 atoms): 5 s on 16 vCPUs (AMD EPYC).", "RPBE single point, with a search for lower electronic states, in the DFT code, 8 runs (162 to 164 atoms): 25 to 48 s each on one H100.", "r²SCAN relaxations of forms, paths and saddles in the DFT code, 10 runs (107 to 164 atoms): 183 to 1,173 s each on 8 vCPUs (AMD EPYC 9755).", "r²SCAN single point, with a search for lower electronic states, in the DFT code (163 atoms): 45 s on one H200.", "PBEsol single point, with a search for lower electronic states, in the DFT code (163 atoms): 28 s on one H200.", "RPBE single point, with a search for lower electronic states, in the DFT code (163 atoms): 33 s on one H200.", "PBEsol single point, with a search for lower electronic states, in the DFT code, 9 runs (107 to 109 atoms): 364 to 739 s each on 8 vCPUs (AMD EPYC, AMD EPYC 9755).", "RPBE single point, with a search for lower electronic states, in the DFT code, 9 runs (107 to 109 atoms): 389 to 860 s each on 8 vCPUs (AMD EPYC, AMD EPYC 9755).", "r²SCAN single point, with a search for lower electronic states, in the DFT code (108 atoms): 371 s on 16 vCPUs (AMD EPYC)."]}